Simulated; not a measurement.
{"formula": "TlAuCl4", "space_group": "C2/c", "property": "Mössbauer parameters", "of": {"nucleus": "197Au"}, "method": {"name": "r²SCAN+rVV10", "program": "dft", "known_error": "Those of linear gold(I) were 11 to 38% too small, and those of square-planar gold(III) up to 1.9 mm/s off, most of all where the measured one is near zero."}, "notes": ["Spin–orbit coupling is left out, which can move the gradients at and beside Tl and Au. In our tests it moved some heavy elements' by next to nothing, and Bi's in Bi₂Se₃ by over half.", "The remaining notes are on the crystal's structure and ground state.", "In our tests on compounds of Rh, Ir, Pd, Pt or Au with oxygen or a halogen, the gap in r²SCAN+rVV10 was typically 30 to 50% narrower than HSE06's, which may itself be too wide."], "structure": {"cell": {"a": 11.974, "b": 5.681, "c": 9.704, "beta": 100.42}, "sites": [["Tl", "4e", 0, 0.2348, 0.25], ["Au", "4c", 0.25, 0.25, 0], ["Cl", "8f", 0.0569, 0.2568, 0.9276], ["Cl", "8f", 0.2307, 0.0571, 0.6495]], "relaxed_in": "r²SCAN+rVV10", "starting_structure": "a measured one from the Crystallography Open Database"}, "values": {"sites": {"Au": {"isomer_shift_mm_per_s": null, "quadrupole_splitting_mm_per_s": 0.39, "Vzz_1e21_V_per_m2": 3.47, "asymmetry": 0.6, "Vzz_axis": "at 87° to its shortest bond (to Cl)"}}}, "ground_state": {"method": "r²SCAN+rVV10", "program": "dft", "energy_above_hull_meV_per_atom": 0, "magnetic_order": "none"}, "notes_on_the_results": {"notes": ["The parameters are for atoms at rest. Velocities are for the γ ray of 77.3 keV. The splitting has the sign of eQVzz, for the ground level's tabulated quadrupole moment Q of +547 mb (Stone, IAEA, INDC(NDS)-0833, 2021).", "At Au the isomer shift comes out as +0.66 mm/s.", "By Löwdin's projections in the DFT code, Au's d orbitals hold 9.24 electrons, and dxy + dx²−y² − (dxz + dyz)/2 − dz² is −0.59, with z along the axis of Vzz. These counts move charge from anions to cations, so they compare only between sites with like neighbours, and to about 0.03 electron. A positive imbalance makes Vzz more positive, but uneven p orbitals, which aren't counted, often outweigh it.", "The isomer shift is against a source in Pt, from the density at the nucleus by a straight line that is fitted to the measured shifts of 12 sites. It misses those by nearly a fifth of their range, so the shift isn't given as a value."]}, "run_times": {"this_property": ["r²SCAN+rVV10 single point with electric field gradients (12 atoms, 128 k-points): 40 s on 4 vCPUs (Intel Xeon).", "r²SCAN+rVV10 single point (12 atoms, 128 k-points): 11 s on 16 vCPUs (AMD EPYC).", "Together these used 5.6 vCPU-minutes."]}}